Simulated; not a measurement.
{"fragment": "CCHCHCC", "formula": "C5H2", "face": "Mo(110)", "about": "Part of a network of reactions for the thermal atomic layer deposition of Mo on itself. The slab was cut from the crystal at rev-vdW-DF2's lattice (a = 3.149 Å), and is 6.7 Å thick, with its lowest 50% of atoms held. In rev-vdW-DF2's tests of this slab with Cl, CO and an adatom, a finer k-mesh than the energies' moved an energy of adsorption by up to 0.03 eV (1.5%), a wider cell (where the site was the same) by 0.02 eV (0.8%), and more held layers by 0.02 eV (0.9%), where the percentages are of those energies' mean size. ", "method": "Plane-wave PAW DFT. rev-vdW-DF2 made the structures and vibrations, from starts that learned potentials proposed, and r²SCAN+rVV10, optB88-vdW and RPBE are single points on those structures. optB88-vdW is close kin to rev-vdW-DF2, so their agreement shows little, and RPBE has no dispersion, so it binds large fragments too weakly. A star marks what is adsorbed. Each fragment is alone in its cell on a clean face, where a film that grows is crowded and rough. Energies are electronic, with no zero-point energy unless they say so. The slab is Mo64, with its lowest 32 atoms held, in a cell of 1.12 nm² by 22.5 Å, with a dipole correction. Its k-mesh is 2×2 shifted for structures and 3×3 for energies, which are extrapolated from a Gaussian smearing of 0.2 eV. Each energy had a search for lower electronic states. rev-vdW-DF2's also tested for a magnet, and the other methods have spin only where it found one. Free molecules and solids were relaxed in rev-vdW-DF2 too, in cells and meshes of their own, and each method has one cutoff for them and the slab. Atoms count as bonded within 1.22 times the sum of their covalent radii plus 0.1 Å, and hollows of different stacking aren't told apart. Wavenumbers are with the slab held still, so by the reduced mass the stretch of a bond to one of its atoms is too low, by up to about half where that atom is much the lighter.", "search": "The learned potential PET-MAD relaxed 112 starts, which were made by docking it at random sites. It then tried 96 changes to the lowest. Another learned potential relaxed 144 more starts. DFT relaxed 5 of the proposed structures.", "known_errors": ["Against 9 binding energies of H, O and small molecules on Ru, Rh and Ir, derived from measurements, the mean absolute error was 0.33 eV (29% of the mean size) in rev-vdW-DF2, 0.49 (43%) in r²SCAN+rVV10, 0.33 (29%) in optB88-vdW and 0.29 (25%) in RPBE. In rev-vdW-DF2, all of them were too strong. RPBE's error is mostly that of NH₃ and two alkanes, which it binds too weakly or not at all. In rev-vdW-DF2, 7 differences between them of over 0.2 eV (0.61 on average) were 25% off, and 100% had the right sign. So rev-vdW-DF2 missed our pass mark (0.2 eV and 25%, with differences under 50% off and 85% right in sign). Trends between faces are barely tested. No measured case had a halogen, a precursor or a large ligand, or was on Mo or a compound.", "A random 75 early fragments were searched again, about three times as hard and from another seed. In rev-vdW-DF2 that found a state over 0.1 eV lower (3% of a mean formation energy) in 6 of them, by at most 0.8 eV. The larger ones among them had had about 50 to 65 starts on PET-MAD, where later ones have 112."], "first_starts_that_became_something_else_on_PET-MAD": {"CHCCHCC*": 2, "cyclo[CCCCHCH]*": 2}, "formation_energy_eV": {"reaction": "5 CH4(g) → CCHCHCC* + 9 H2(g)", "rev-vdW-DF2": 3.94, "r²SCAN+rVV10": 4.49, "optB88-vdW": 4.04, "RPBE": 5.55, "range": "1.61 eV, 36% of their mean size (0.55 eV without RPBE)", "signs": "agree"}, "in_rev-vdW-DF2": {"bonded": "C to 3 Mo (×3); C to 1 Mo (×2)", "bonds_to_the_slab_Å": {"C1–Mo(s)": [2.01, 2.2, 2.22], "C2–Mo(s)": [2.22, 2.23, 2.42], "C3–Mo(s)": [2.43], "C5–Mo(s)": [2.4], "C7–Mo(s)": [2.02, 2.15, 2.21]}, "own_bonds_Å": {"C1–C2": 1.38, "C2–C3": 1.42, "C3–H4": 1.09, "C3–C5": 1.41, "C5–H6": 1.1, "C5–C7": 1.43}, "bader_charge_e": -2.11, "bader_charges_e": {"C1": -0.74, "C2": -0.52, "C3": -0.05, "H4": 0.06, "C5": -0.08, "H6": 0.05, "C7": -0.83}, "work_function_eV": {"clean": 4.84, "with_it": 4.57}, "d_band_centre_of_the_bonded_atoms_when_clean_eV": -0.21, "largest_move_of_a_slab_atom_Å": 0.19, "wavenumbers_cm-1": "188 251 260 338 375 397 427 435 485 582 727 802 890 942 1089 1187 1319 1350 1470 3021 3046", "poses_and_their_eV_above_it_on_the_structures_mesh": [["C to 3 Mo (×3); C to 1 Mo (×2)", 0.0], ["C to 3 Mo (×2); C to 1 Mo (×2); C to 4 Mo", 0.18], ["C to 3 Mo (×3); C to 1 Mo (×2)", 0.21], ["C to 3 Mo (×3); C to 1 Mo (×2)", 0.23], ["C to 3 Mo (×2); C to 2 Mo; C to 1 Mo; C to 4 Mo", 0.44]], "structure_Å": "C1 0.00 0.00 1.36; C2 -1.21 0.63 1.59; C3 -1.96 1.41 2.51; H4 -1.45 2.07 3.22; C5 -3.37 1.45 2.40; H6 -3.91 2.14 3.05; C7 -4.05 0.72 1.38; Mo(s) -1.51 -0.92 0.03; Mo(s) 0.28 1.72 0.02; Mo(s) 1.27 -0.93 0.11; Mo(s) -2.51 1.76 0.18; Mo(s) -5.34 1.78 0.03; Mo(s) -4.27 -0.84 0.11"}, "run_times": ["a search for a fragment's poses with the learned potential PET-MAD (71 atoms): 274 s on 16 vCPUs (AMD EPYC).", "relaxations with a learned potential, and not DFT (71 atoms): 14 s on one shared H100.", "rev-vdW-DF2 relaxation of a slab, 6 runs (64 to 71 atoms): 29 to 97 s each on 16 vCPUs (AMD EPYC).", "rev-vdW-DF2 single point on a slab, with a search for lower electronic states, 3 runs (64 to 71 atoms): 19 to 255 s each on 16 vCPUs (AMD EPYC).", "r²SCAN+rVV10 single point on a slab, with a search for lower electronic states, 2 runs (64 to 71 atoms): 123 to 167 s each on 16 vCPUs (AMD EPYC).", "optB88-vdW single point on a slab, with a search for lower electronic states, 2 runs (64 to 71 atoms): 37 to 70 s each on 16 vCPUs (AMD EPYC).", "RPBE single point on a slab, with a search for lower electronic states, 2 runs (64 to 71 atoms): 32 to 52 s each on 16 vCPUs (AMD EPYC).", "rev-vdW-DF2 force constants of an adsorbate by finite differences in the DFT code, 2 runs (71 atoms): 281 to 328 s each on 16 vCPUs (AMD EPYC)."]}